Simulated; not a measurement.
{"formula": "La4Rh7Bi6", "space_group": "Im-3m", "property": "optical response and colour of a metal", "method": {"name": "r²SCAN", "program": "dft", "known_error": "In our tests on 21 metals, its reflectance near 633 nm missed the measured one by 4 percentage points in the median, but by 19 to 28 in copper, TiN and AuAl₂, and in an earlier test by 38 in VN."}, "notes": ["The spectrum is that of independent particles, without local fields or spin–orbit coupling. The free electrons' damping isn't calculated, but taken as 0.1 eV. The transitions between bands are smeared by 0.1 eV, and their lifetimes, which would smooth peaks and dips, are left out.", "A reflectance is a flat surface's at normal incidence, and the colour is that of its mirror reflection in daylight. They and ε are means over polarisations. The film is free-standing and has that mean ε, and the sunlight is AM1.5G. The sphere is far smaller than the wavelength, and a value for a range is a mean over photon energy.", "r²SCAN misplaces the f levels of La, so the transitions from or to them are unreliable.", "The lowest plasmon is taken as the first energy at which ε₁ rises through zero with an ε₂ under 2, or under 5 if that zero is sharp. The strongest peak of energy loss can lie far higher. Over 8 eV ε₁ often grazes zero, so the plasmon can be many eV wide, and another zero could have counted. Its energy hasn't been tested against measurement."], "structure": {"cell": {"a": 9.157}, "sites": [["La", "8c", 0.25, 0.25, 0.25], ["Rh", "2a", 0, 0, 0], ["Rh", "12d", 0.25, 0, 0.5], ["Bi", "12e", 0.3199, 0, 0]], "relaxed_in": "r²SCAN", "starting_structure": "a calculated one from the Alexandria database"}, "values": {"unscreened_plasma_energy_of_free_electrons_eV": 2.38, "lowest_plasmon_eV": 13.74, "interband_onset_eV": null, "reflectance_percent": {"450 nm": 45, "550 nm": 43, "633 nm": 47, "650 nm": 48}, "permittivity_at_633_nm": {"ε1": 2.0, "ε2": 15}, "interband_ε2": {"0.5 eV": 78, "0.75 eV": 51, "1 eV": 26, "1.25 eV": 27, "1.5 eV": 22, "2 eV": 15, "3 eV": 12, "5 eV": 11}, "colour_CIELAB": {"L*": 73, "a*": 3, "b*": 0, "C*": 3}, "sunlight_absorbed_by_an_opaque_piece_percent": 47, "daylight_through_a_10_nm_film_percent": 31, "absorption_of_a_small_sphere_in_water_um2_per_um3": {"400 to 700 nm": 16, "700 to 1350 nm": 6.1}, "mean_interband_ε2_from_800_to_2500_nm": 37}, "ground_state": {"method": "r²SCAN", "program": "dft", "energy_above_hull_meV_per_atom": 16, "magnetic_order": "none"}, "notes_on_the_results": {"notes": ["The mean ε₁ first rises through zero at 0.35 eV, but with an ε₂ of 90 that is too damped to count as a plasmon. The lowest zero that is sharp, or has little loss, is the plasmon at 13.74 eV.", "The mean ε₂ of the transitions between bands is already over 1 at 0.3 eV, the lowest energy that is looked at, so no onset is given. A clear window, in which it stays under 1 just above the plasmon, is looked for only where the plasmon lies under 5 eV.", "The absorption of a small sphere of it in water has no strong, clear peak between 0.5 and 5 eV, but rises to 47 μm² per μm³ by 5 eV. The sphere's plasmon needs ε₁ near −3.5 and a small ε₂."]}, "run_times": {"this_property": ["r²SCAN single point with independent-particle optics (17 atoms, 6×6×6 k-mesh, 319 bands, k·p interpolation between the k-points): 2.8 min on 4 vCPUs (Intel Xeon)."]}}